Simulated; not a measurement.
{"formula": "Fe3Al2", "space_group": "Fdd2", "property": "magnetic moments under pressure", "method": {"name": "r²SCAN, from cells of slightly less and more volume with the shape and atoms relaxed, at 0 K", "program": "dft", "known_error": "In our tests of r²SCAN on three strongly magnetic metals, the net moment's fall with pressure was within 12% of the measured one in two of them, but three times too small in YFe₂, and in 29 crystals whose d ln m/d ln V was 1 or more, another meta-GGA found no magnetic order in half, and typically differed by a factor of two in the rest."}, "notes": ["The remaining notes are on the crystal's structure and ground state.", "r²SCAN puts the magnetic metals Cr, Fe and Co too low in energy beside many of their compounds, so one that has been made can seem unstable, most of all where that element is among its competing phases.", "r²SCAN can give a metal moments that are too large, or that the real one lacks, and can choose the wrong order."], "caution": "Some of these results are doubtful; see the notes after them.", "values": {"log_moment_slope_with_log_volume": 0.65, "hydrostatic_bulk_modulus_GPa": 145}, "structure": {"cell": {"a": 8.737, "b": 12.414, "c": 4.671}, "sites": [["Fe", "8a", 0, 0, 0], ["Fe", "16b", 0.0333, 0.0983, 0.4624], ["Al", "16b", 0.0264, 0.1985, 0.9391]], "relaxed_in": "r²SCAN", "starting_structure": "a calculated one from the Alexandria database"}, "ground_state": {"method": "r²SCAN", "program": "dft", "energy_above_hull_meV_per_atom": 82, "magnetic_order": "ferromagnetic"}, "notes_on_the_results": {"notes": ["With 2% less and more volume (steps of 0.02 in ln V), and the shape and atoms relaxed, in the same magnetic order, the pressure changes by +3.00 and −2.80 GPa, which is a bulk modulus of 145 GPa. Each 1% of volume changes a by 0.38%, b by 0.29% and c by 0.33%.", "The integral of the spin density's size, which is 1.69 μB per atom, changes by −1.35% when squeezed and by +1.24% when stretched, so d ln m/d ln V is 0.65. The net moment changes by −0.076 and +0.062 μB per formula unit.", "Its elastic constants didn't settle whether the structure is mechanically stable, and these results are for it with its symmetry kept."]}, "run_times": {"this_property": ["r²SCAN relaxation in a fixed cell, 6 runs (10 atoms, 768 k-points, spin-polarised): from 31 s (1 step) to 66 s (4 steps) on 16 vCPUs (AMD EPYC), summing to 4.6 min."]}}